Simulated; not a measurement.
{"formula": "Rb2ReF6", "space_group": "P-3m1", "property": "relaxed structure and formation energy", "method": {"name": "r²SCAN", "program": "dft", "known_error": "On oxides and halides in our tests, it missed measured formation enthalpies by 0.07 eV per atom and volumes by 1% on average. Its competing phases and elements may have used any of our builds. Put on one zero, their energies agreed within 0.13 meV per atom in nine of ten, but about one magnetic run in fifty ended in another state."}, "notes": ["A learned potential took the relaxation's first steps, and DFT finished it. No distortion of lower symmetry was looked for, except any that an order of spins or orbitals brings, so the crystal may be unstable against one.", "The values with spin–orbit coupling rest on a further run, with no atom moved and the spins started along c. All the others leave it out.", "The hull is built from a list of measured and predicted phases of these elements, in the same method. Most of those were relaxed by a learned potential and then loosely by DFT, which in a few left the potential's cell as it was.", "In our tests the cohesive energies of 22 transition metals missed by 0.4 eV per atom on average, and a compound carries its elements' errors in proportion.", "The formation energy is relative to bcc Rb, hcp Re and F₂ molecules.", "The relaxed crystal is itself among the listed phases, one from the Materials Project.", "Its gap is called direct or indirect in the zone of the magnetic cell, which is twice as large as the crystal's primitive cell and folds its bands.", "With spin–orbit coupling a gap in r²SCAN is usually too narrow, so it needn't be nearer the real one than the gap without.", "The magnetic orders were compared without spin–orbit coupling, which is strong on Re, and can change which is lowest.", "r²SCAN can choose the wrong magnetic order, or give one to a crystal that really has none."], "caution": "Some of these results are doubtful; see the notes after them.", "values": {"formation_energy_eV_per_atom": -2.784, "energy_above_hull_meV_per_atom": 0, "cohesive_energy_eV_per_atom": 4.37, "band_gap_eV": 2.66, "gap_is_direct": false, "least_direct_gap_eV": 2.7, "density_g_per_cm3": 5.27, "volume_Å3_per_atom": 16.49, "magnetic_order": "antiferromagnetic", "kind_of_order_is_decided_in_this_method": true, "net_moment_μB_per_formula_unit": 0.0, "formation_energy_with_spin_orbit_eV_per_atom": -2.777, "band_gap_with_spin_orbit_eV": 2.32, "dimensions_of_bonding": 3, "is_polar": false, "nearest_neighbours_Å": {"Re–F": 1.96, "Rb–F": 2.92}, "neighbours": {"Rb": "12 F (3 at 2.92, 6 at 3.03 and 3 at 3.05 Å) [RbF₁₂ anticuboctahedron]", "Re": "6 F at 1.96 Å [ReF₆ octahedron, angles 86 to 94°]", "F": "1 Re at 1.96 Å and 4 Rb (1 at 2.92, 2 at 3.03 and 1 at 3.05 Å)"}, "shortest_distances_of_other_pairs_Å": {"Rb–Re": 3.74, "Rb–Rb": 3.99}, "lowest_mixture_of_other_formulas": [{"formula": "Rb2ReF7", "space_group": "Pmmn", "share_of_atoms": 0.635, "formation_energy_eV_per_atom": -2.76, "structure_is_by_analogy": true}, {"formula": "Rb3ReF7", "space_group": "P4/mbm", "share_of_atoms": 0.349, "formation_energy_eV_per_atom": -2.784, "structure_is_by_analogy": true}, {"formula": "Re", "share_of_atoms": 0.016}], "energy_above_that_mixture_meV_per_atom": -59}, "structure": {"cell": {"a": 6.024, "c": 4.723}, "sites": [["Rb", "2d", "1/3", "2/3", 0.2935], ["Re", "1a", 0, 0, 0], ["F", "6i", 0.1586, 0.8414, 0.7762]], "relaxed_in": "r²SCAN", "before_relaxation": {"source": "a calculated one from the Materials Project", "space_group": "P-3m1", "cell": {"a": 6.023, "c": 4.709}, "sites": [["Rb", "2d", "1/3", "2/3", 0.2941], ["Re", "1a", 0, 0, 0], ["F", "6i", 0.1596, 0.8404, 0.7746]]}}, "notes_on_the_results": {"notes": ["Another structure of this formula, one built by analogy with a form of Rb₂MnF₆, in space group Fm-3m, lies 28 meV per atom above the crystal.", "Without a U, the gap in r²SCAN of a compound with moments on an open d shell can be several times too narrow."]}, "run_times": {"relaxation_and_ground_state": ["r²SCAN single point, 9 runs: from 5 s (9 atoms, 60 k-points, light settings) to 17 s (9 atoms, 288 k-points, spin-polarised) on 4 vCPUs, summing to 90 s.", "r²SCAN single point (18 atoms, 144 k-points, spin-polarised): 11 s on 16 vCPUs (AMD EPYC).", "r²SCAN relaxation (9 atoms, 80 k-points, spin-polarised, 6 steps): 14 s on 4 vCPUs (Intel Xeon).", "r²SCAN single point with band energies, 2 runs (18 atoms, 144 k-points, spin-polarised): 21 s (bands at 44 k-points) and 27 s (bands at 84 k-points) on 16 vCPUs.", "r²SCAN single point with band energies (18 atoms, 24 k-points, bands at 11 k-points, spin-polarised): 20 s on 4 vCPUs (Intel Xeon).", "r²SCAN+SOC single point with band energies, 2 runs (18 atoms, 24 k-points): 17 s (with a search for the band edges over many further k-points) and 18 s (bands at 11 k-points) on 16 vCPUs (AMD EPYC).", "Together these used 33 vCPU-minutes."]}}